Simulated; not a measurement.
{"formula": "NpSe2Br2", "space_group": "C2/m", "property": "one free layer's structure and bands, and the energy to peel it off the crystal", "method": {"name": "r²SCAN+rVV10, with HSE06 for the gap that is marked so", "program": "dft", "known_error": "Layers with moments or a Hubbard U are all but untested against measurement, and in our tests of r²SCAN+rVV10 on others its exfoliation energies lay within the wide scatter of measurements for three crystals and 35% under the one measurement for a fourth, the gaps of 11 monolayers were on average a fifth narrower than tunnelling spectra give on a substrate (which itself narrows them), and the ionisation energies of three dichalcogenides were within 0.15 eV of the usual values on a substrate, so that with the narrow gaps their affinities came out 0.4 to 0.6 eV too large, while wide-gap BN's ionisation energy was 1.5 eV too small. Those tests were all without HSE06."}, "notes": ["The gap is called direct or indirect in the zone of the layer's magnetic cell.", "Here k is in the reciprocal vectors of the layer's cell.", "The f electrons may fill other orbitals in each run in HSE06 or with spin–orbit coupling, which isn't checked, so those gaps are less sure.", "The layer's other figures leave out spin–orbit coupling.", "The free layer keeps the order of spins that it has within the crystal, and no other was tried.", "The crystal's spins or orbitals distort it. The bulk structure given here averages that out, but the layer keeps it, and its strain and contacts are counted from the distorted crystal.", "The shortest contact between the crystal's layers is Se–Se.", "The layer was relaxed with about 14 Å of vacuum between its images, keeping its symmetry, and wasn't tested for distortions or unstable vibrations. Its cell is converged to about 0.3% by its stress, with any steps made between relaxations in fixed cells.", "The space group and the ground state are the bulk crystal's, as are the sizes of the errors in the later notes, though their warnings about the method hold for the layer too.", "The remaining notes are on the crystal's structure and ground state.", "A partly filled 5f shell has several states in r²SCAN, and a calculation can end in one that is up to 0.1 eV per atom above the lowest, with another gap and another ranking of the magnetic orders.", "The ground state's moments on neptunium are the spins alone, without the orbital moments that spin–orbit coupling brings. The real moments on neptunium, and their order, may be quite different, or they may vanish.", "r²SCAN puts the filled 5f levels of neptunium too high and the empty ones too low, so the real gap may be much wider than r²SCAN's, as it was by 1.5 to 2 eV in our tests of three dioxides.", "r²SCAN+rVV10 can choose the wrong magnetic order, or give one to a crystal that really has none."], "caution": "Some of these results are doubtful; see the notes after them.", "structure": {"free_layer": {"layer_group_in_its_standard_setting": "p-1", "cell": {"a": 7.578, "b": 12.525, "gamma": 94.42}, "columns": ["element", "x", "y", "height_Å", "moment_within_its_sphere_μB"], "atoms": [["Np", 0.2211, 0.9262, -0.011, 3.2], ["Np", 0.7211, 0.4262, -0.011, -3.2], ["Np", 0.2789, 0.5738, 0.011, 3.2], ["Np", 0.7789, 0.0738, 0.011, -3.2], ["Se", 0.0021, 0.0065, -2.151, 0.01], ["Se", 0.5021, 0.5065, -2.151, -0.01], ["Se", 0.1422, 0.1393, -0.834, -0.01], ["Se", 0.6422, 0.6393, -0.834, 0.01], ["Se", 0.3578, 0.3607, 0.834, -0.01], ["Se", 0.8578, 0.8607, 0.834, 0.01], ["Se", 0.4979, 0.4935, 2.151, 0.01], ["Se", 0.9979, 0.9935, 2.151, -0.01], ["Br", 0.1452, 0.7358, -1.672, -0.03], ["Br", 0.6452, 0.2358, -1.672, 0.03], ["Br", 0.0332, 0.4389, -1.653, 0.0], ["Br", 0.5332, 0.9389, -1.653, 0.0], ["Br", 0.4668, 0.0611, 1.653, 0.0], ["Br", 0.9668, 0.5611, 1.653, 0.0], ["Br", 0.3548, 0.7642, 1.672, -0.03], ["Br", 0.8548, 0.2642, 1.672, 0.03]], "relaxed_in": "r²SCAN+rVV10"}, "bulk_crystal": {"cell": {"a": 7.013, "b": 13.457, "c": 7.066, "beta": 112.85}, "sites": [["Np", "4g", 0, 0.1462, 0], ["Se", "4i", 0.1321, 0, 0.332], ["Se", "4i", 0.3347, 0, 0.1395], ["Br", "8j", 0.2676, 0.2977, 0.2492]], "relaxed_in": "r²SCAN+rVV10", "starting_structure": "a calculated one from the Alexandria database"}}, "values": {"exfoliation_energy_meV_per_Å2": 13.7, "exfoliation_energy_meV_per_atom": 65, "layer_band_gap_eV": 0.97, "layer_gap_is_direct": null, "layer_least_direct_gap_eV": 0.98, "layer_least_direct_gap_at": "k = (0, 0.5)", "layer_band_gap_hse06_eV": 1.76, "layer_band_gap_with_spin_orbit_eV": 0.94, "layer_ionisation_energy_eV": 6.22, "layer_electron_affinity_eV": 5.25, "layer_magnetic_order": "antiferromagnetic", "layer_thickness_between_outermost_nuclei_Å": 4.3, "layer_strain_when_freed_percent": {"least": -0.5, "greatest": 0.7}, "layer_spacing_in_the_crystal_Å": 6.51, "shortest_contact_between_layers_Å": 3.53}, "ground_state": {"method": "r²SCAN+rVV10", "program": "dft", "energy_above_hull_meV_per_atom": 49, "magnetic_order": "antiferromagnetic"}, "notes_on_the_results": {"notes": ["The layer's gap comes out indirect, with its valence top at k = (0, 0.5) and its conduction bottom at k = (0.5, 0), but by under 0.1 eV, too little for the method to settle.", "In HSE06, by the DFT code, at the same positions and without spin–orbit coupling, the layer's gap is 1.76 eV. The crystal's gap in HSE06 is 1.53 eV.", "In the DFT code's r²SCAN+rVV10, the layer's gap is 0.94 eV with spin–orbit coupling and 0.97 eV without. The run with the coupling was started with the spins along the layer's normal.", "The cell given is the layer's magnetic one, with 2 times the area of its chemical cell.", "The layer keeps about the crystal's gap, which suggests that its f electrons fill the same orbitals. If they don't, the exfoliation energy may be far off.", "The remaining notes are on the crystal's structure and ground state.", "The crystal's relaxation moved far from the starting structure.", "In its magnetic order, a distortion shifts atoms by up to 0.04 Å, which is averaged out in the structure that is given."]}, "run_times": {"this_property": ["r²SCAN+rVV10 single point, 9 runs (20 atoms, spin-polarised): from 2.8 min to 8.4 min (both of those: 72 k-points) on 16 vCPUs, summing to 53 min.", "r²SCAN+rVV10 single point, 2 runs (20 atoms, 72 k-points, spin-polarised): 10 to 14 min each on 32 vCPUs (Intel Xeon).", "r²SCAN+rVV10 relaxation in a fixed cell, 5 runs (20 atoms, 12 k-points, spin-polarised, cell with vacuum): from 7.1 min (4 steps) to 21 min (8 steps) on 16 vCPUs, summing to 58 min.", "r²SCAN+rVV10 single point, with its SCF unconverged (20 atoms, 72 k-points, spin-polarised): 13 min on 16 vCPUs (Intel Xeon).", "r²SCAN+rVV10 single point with band energies, 5 runs (20 atoms, spin-polarised, cell with vacuum): from 4.5 min to 9.1 min (both of those: 12 k-points, bands at 59 k-points) on 16 vCPUs, summing to 34 min.", "HSE06 single point with band energies, 4 runs (20 atoms, spin-polarised): from 30 min (18 k-points, bands at 4 k-points) to 94 min (4 k-points, bands at 2 k-points, cell with vacuum) on 32 vCPUs, summing to 3.3 h.", "PBEsol+U single point, 4 runs (20 atoms, spin-polarised): from 37 s (4 k-points) to 9.1 min (2 k-points, cell with vacuum) on 4 vCPUs (Intel Xeon), summing to 17 min.", "PBEsol+U search for the lowest filling of the orbitals, 2 runs (20 atoms, spin-polarised, light settings): 7.8 min (4 k-points) and 8.8 min (2 k-points, cell with vacuum) on 4 vCPUs (Intel Xeon).", "r²SCAN+rVV10+SOC single point with band energies, with its SCF unconverged (20 atoms, 8 k-points, bands at 14 k-points, cell with vacuum): 60 min on 16 vCPUs (Intel Xeon).", "r²SCAN+rVV10+SOC single point with band energies (20 atoms, 8 k-points, bands at 14 k-points, cell with vacuum): 42 min on 32 vCPUs (Intel Xeon).", "Together these used 202 vCPU-hours."]}}